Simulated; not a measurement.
{"formula": "BaTiO3", "space_group": "Amm2", "property": "core-level shift in X-ray photoemission", "of": {"line": "Ba 3d", "reference": "barium, in space group 229"}, "method": {"name": "r²SCAN without spin–orbit coupling, with a core electron taken out of one atom in a supercell of 80 atoms, and the valence electrons relaxed (ΔSCF). Our own script subtracts the reference crystal's result", "program": "VASP 6.6.1, with our DFT code and pydefect 0.10.1 for a charged supercell's images", "known_error": "In our tests on 16 lines of oxides with a gap, 11 shifts were 0.4 to 1.5 eV above the measured ones, by 1.1 on average, and the others, which were Ti's and those of the narrow-gap Bi₂O₂Se, were up to 0.8 below them."}, "notes": ["The hole leaves the supercell charged. The screening part includes a correction of +0.39 eV for its periodic images, with the electrons' permittivity of 4.9 to 5.6 that our DFT code gives in r²SCAN.", "Counted from the valence band's top, as the known error's measurements of such crystals are too, a shift tells as much of that top as of the atom's charge. Counted from the Fermi level, as most spectra are, the line would lie higher by up to that top's real distance from the conduction band. The top is r²SCAN's, whose error differs between kinds of state, so a small shift between two crystals with unlike tops may be the functional's.", "A positive shift is a higher binding energy than the reference's. The initial-state part is from the level's depth in the ground state, and the screening part is positive where the hole is screened less well than in the reference. Satellites, vibrations and surfaces are left out.", "The level's depth is from the crystal's own cell, and the screening part from two runs of the supercell with the same settings, with the hole and without. There the hole's atom is a species of its own, and the others may have softer PAW files.", "The reference was calculated at its measured structure.", "The remaining notes are on the crystal's structure and ground state.", "The gap in r²SCAN is typically 20 to 30% too narrow, by our tests."], "values": {"binding_energy_from_the_valence_band_top_eV": 777.27, "binding_energy_shift_eV": -3.23, "initial_state_part_eV": -4.99, "screening_part_eV": 1.75, "counted_from": "the valence band's top", "reference_counted_from": "the Fermi level"}, "structure": {"cell": {"a": 3.963, "b": 5.716, "c": 5.749}, "sites": [["Ba", "2a", 0, 0, 0], ["Ti", "2b", 0.5, 0, 0.4844], ["O", "2a", 0, 0, 0.5181], ["O", "4e", 0.5, 0.243, 0.2713]], "relaxed_in": "r²SCAN", "starting_structure": "a measured one from the Crystallography Open Database"}, "ground_state": {"method": "r²SCAN", "program": "our DFT code", "energy_above_hull_meV_per_atom": 0, "magnetic_order": "none"}, "run_times": {"this_property": ["Our DFT code, r²SCAN DFPT permittivity and Born charges with their ground state (5 atoms, 250 k-points, further k-points of its own for the field's response): 21 s on 4 vCPUs (AMD EPYC).", "pydefect, image-charge correction: 1 s on 4 vCPUs (AMD EPYC).", "Its runs, timed or not, include those on its reference."]}}